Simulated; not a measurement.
{"formula": "SrCN2", "space_group": "R-3m", "property": "point defect", "of": {"defect": "interstitial N"}, "method": {"name": "HSE06 supercell at one k-point, with the atoms held where r²SCAN left them after a search in PBEsol, and corrected for its size", "program": "VASP 6.6.1, with our DFT code for the band gap and the permittivities, and pydefect 0.10.1 for the correction", "known_error": "This sort of defect wasn't checked systematically, but donors' levels deeper than 0.1 eV were 0.3 eV from measured ones on average, and anion vacancies' 0.5 eV."}, "notes": ["Charges from +1 to −3 were calculated, in a supercell of 48 atoms whose images lie 9.7 Å apart. There, at one mean-value k-point, away from Γ, VASP relaxed 17 defect structures with PBEsol, and then, with r²SCAN, the best at each charge that the defect held. A relaxation stops, often at its first step in the second functional, once it is predicted to gain under 4 meV more in the first or 8 meV in the second, and that gain is counted. One that runs out of steps may have up to 50 meV left. The size correction (after Kumagai and Oba) uses a static permittivity of 6.2 to 9.5 by axis.", "Each charge's spin was chosen in PBEsol, at a k-point that splits degenerate levels, so a higher one may be the true one. Only its likeliest places were calculated, so a lower one may have been missed. Only the nearest neighbours are listed, so longer bonds may be left out.", "The remaining notes are on the crystal's structure and ground state.", "The gap in r²SCAN is typically 20 to 30% too narrow, by our tests."], "caution": "Some of these results are doubtful; see the notes after them.", "structure": {"cell": {"a": 3.973, "c": 15.095}, "sites": [["Sr", "3a", 0, 0, 0], ["C", "3b", 0, 0, 0.5], ["N", "6c", 0, 0, 0.4185]], "relaxed_in": "r²SCAN", "starting_structure": "a measured one from the Crystallography Open Database"}, "values": {"host_band_gap_eV": 4.38, "stable_charges": [1, 0, -1, -2], "transition_levels": [{"charges": "+1/0", "above_valence_band_eV": 0.94, "below_conduction_band_eV": 3.44}, {"charges": "0/-1", "above_valence_band_eV": 2.15, "below_conduction_band_eV": 2.23}, {"charges": "-1/-2", "above_valence_band_eV": 3.75, "below_conduction_band_eV": 0.64}]}, "ground_state": {"method": "r²SCAN", "program": "our DFT code", "energy_above_hull_meV_per_atom": 0, "magnetic_order": "none"}, "notes_on_the_results": {"notes": ["VASP then ran HSE06 on four of the defect's structures and on the perfect cell, with the atoms held. Those are the states that were stable in r²SCAN or might become so, and the hybrid hasn't tested any other charge. The valence-band top is the perfect cell's highest level, moved by r²SCAN's step from its k-point to the true top, and the gap of 4.4 eV is HSE06's by our DFT code.", "As the Fermi level rises through the gap, the defect's charge goes from +1 to 0, then −1, then −2. (+1/0) lies 0.94 eV above the valence-band top and 3.44 eV below the conduction-band bottom. (0/−1) lies 2.15 eV above the valence-band top and 2.23 eV below the conduction-band bottom. (−1/−2) lies 3.75 eV above the valence-band top and 0.64 eV below the conduction-band bottom.", "Counting from the valence-band top, the study from r²SCAN's energies, in the same gap, has (+1/0) at 1.00 eV; (0/−1) at 1.99 eV; (−1/−2) at 3.51 eV.", "At a charge of −2, with one unpaired electron and 88% of the atoms' spin on two N, it has 1 C at 1.36 Å. At a charge of −1, it has 1 C at 1.37 Å. At a charge of 0, with one unpaired electron and 91% of the atoms' spin on two N, it has 1 C at 1.39 Å and 1 N at 1.47 Å. At a charge of +1, with two unpaired electrons and 66% of the atoms' spin on one N, it has 1 C at 1.27 Å and 1 N at 1.29 Å.", "At a charge of +1, HSE06 leaves a force of 0.8 eV/Å, net of any in the perfect cell, on an atom, so that state might gain up to some tenths of an eV by relaxing.", "HSE06 often makes so wide a gap too narrow, by a few tenths of an eV or, in the widest, by over 2 eV, so levels may lie further from one edge or both than is given, and one just inside the true gap may be missed.", "Another form of this crystal is 1 meV per atom lower, so this one may be unstable to a distortion that this supercell can't hold."]}, "run_times": {"this_property": ["Our DFT code, r²SCAN single point (4 atoms, 196 k-points): 4 s on 4 vCPUs (AMD EPYC).", "Our DFT code, HSE06 single point with band energies (4 atoms, 108 k-points, bands at 2 k-points): 7 s on 16 vCPUs (AMD EPYC).", "Our DFT code, r²SCAN single point with band energies (4 atoms, 320 k-points, bands at 4 k-points): 6 s on 4 vCPUs (AMD EPYC).", "Our DFT code, r²SCAN DFPT Γ-point phonons, permittivity and Born charges with their ground state (4 atoms, 196 k-points, further k-points of its own for the field's response): 16 s on 4 vCPUs (AMD EPYC).", "pydefect, finite-size charge corrections, 22 runs: 2 to 4 s each on 4 vCPUs (AMD EPYC), summing to 71 s.", "Its runs, timed or not, include those on the perfect crystal, and the semilocal search for the defect's structures."]}}